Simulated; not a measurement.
{"formula": "CsUPo2", "space_group": "P6_3/mmc", "property": "orbital make-up of the electronic states", "method": {"name": "r²SCAN+rVV10, with Löwdin's projections of the states", "program": "our DFT code", "known_error": "In our tests on 61 crystals, our DFT code and VASP agreed within 0.05 eV on a centre and 1 point on a share nine times in ten, but another choice of orbitals often changes a share by 10 to 60% of itself, and typically moves a centre by 0.1 eV, or by 0.3 for an early metal's d and 0.7 for a metal's p."}, "notes": ["Our DFT code projects the states on free atoms' orbitals, made orthogonal by Löwdin's method, and our own script averages over energy, so counts and shares are approximate.", "A shell's centre is the mean energy of the middle 80% of its filled states, over all its element's atoms, and its marks are the means around their 10% and 90% points. Its count includes its share of the bonds, so a formally empty shell has one too.", "Energies are from the valence-band top, and states are counted down to −12 eV, or −17 for Cs 5p, U 6d and Po 6p. A shell may have gaps between its marks, so its centre is a mean and needn't be a level. Weight in a distant band can pull a mark far out, and the centre too.", "In reality the 5f states of U are much changed by spin–orbit coupling and by correlation, which are left out, so their figures are only a rough guide.", "The shares of the highest filled and the lowest empty state are means over any states that are degenerate with them. Those within 0.3 eV can differ, since a flatter band nearby can outweigh that state.", "The rest of the states lies in shells that aren't named, such as most elements' outer s, or in no orbital, as between the atoms. Most metals' empty p shells aren't projected on, so their neighbours' counts and shares take in part of that weight.", "The empty d shell of Cs isn't projected on, so the other atoms' shares take in part of that weight.", "The d shell of U is wide enough to take in part of the neighbours' states, so its weight in the filled states can be too high.", "These states are calculated without spin–orbit coupling, which would split Cs 5p and Po 6p, and could mix or swap the make-up of the band edges.", "The remaining notes are on the crystal's structure and ground state.", "Nearly all the compounds of Po from which the hull is built are copies of like elements' compounds, so a missing competing phase is likelier than usual.", "A partly filled 5f shell has several states in r²SCAN, and a calculation can end in one that is up to 0.1 eV per atom above the lowest, with another gap and another ranking of the magnetic orders.", "The ground state's moments on uranium are the spins alone, without the orbital moments that spin–orbit coupling brings. The real moments on uranium, and their order, may be quite different, or they may vanish.", "Without spin–orbit coupling, the gap in r²SCAN+rVV10 of a compound of Pb, Bi or Po can be far wider than the real one, as it is in PbTe and Bi₂Te₃.", "With spin–orbit coupling a gap in r²SCAN+rVV10 is usually too narrow, so it needn't be nearer the real one than the gap without.", "r²SCAN+rVV10 can choose the wrong magnetic order, or give one to a crystal that really has none."], "caution": "The crystal's structure or ground state is in some doubt; see the notes after the results.", "values": {"filled_shells": {"Cs 5p": {"electrons_per_atom": 6.0, "centre_eV": -9.86, "lower_mark_eV": -10.1, "upper_mark_eV": -9.7}, "U 6d": {"electrons_per_atom": 1.9, "centre_eV": -3.24, "lower_mark_eV": -10.6, "upper_mark_eV": -2.0}, "U 5f": {"electrons_per_atom": 3.2, "centre_eV": -0.24, "lower_mark_eV": -1.2, "upper_mark_eV": -0.1}, "Po 6p": {"electrons_per_atom": 4.7, "centre_eV": -2.49, "lower_mark_eV": -3.6, "upper_mark_eV": -1.7}}, "shares_within_0.3_eV_of_the_valence_band_top_percent": {"U 5f": 94, "Po 6p": 3, "U 6d": 2, "the rest": 1}, "shares_within_0.3_eV_of_the_conduction_band_bottom_percent": {"U 6d": 69, "U 5f": 8, "Po 6p": 7, "the rest": 17}, "shares_of_the_highest_filled_state_percent": {"U 5f": 90, "Po 6p": 10}, "shares_of_the_lowest_empty_state_percent": {"U 6d": 75, "Po 6p": 5, "the rest": 19}, "other_spins_edge_below_the_valence_band_top_eV": 1.29, "other_spins_edge_above_the_conduction_band_bottom_eV": 0.42, "top_and_bottom_have_opposite_spins": false}, "structure": {"cell": {"a": 4.734, "c": 18.113}, "sites": [["Cs", "2c", "1/3", "2/3", 0.25], ["U", "2a", 0, 0, 0], ["Po", "4f", "1/3", "2/3", 0.6001]], "relaxed_in": "r²SCAN+rVV10", "starting_structure": "a guess, made by putting other elements into another crystal's structure, with its cell estimated from like compounds, by learned potentials and a fit to DFT's volumes"}, "ground_state": {"method": "r²SCAN+rVV10", "program": "our DFT code", "energy_above_hull_meV_per_atom": 0, "magnetic_order": "ferromagnetic", "kind_of_order_is_decided_in_this_method": false}, "notes_on_the_results": {"notes": ["The highest energy at which Cs 5p holds most of the states is −9.65 eV, and the next band begins 5.45 eV above that.", "The remaining notes are on the crystal's structure and ground state.", "The magnetic order is undecided, since the lowest states are too close to rank with confidence.", "The gap depends on the order: in r²SCAN+rVV10 and on the same k-points, another state, with opposed spins and no net moment, has a gap that is 0.07 eV wider.", "The magnetic order is in doubt, since the runs that ranked the orders may have filled the orbitals differently."]}, "run_times": {"this_property": ["Our DFT code, r²SCAN+rVV10 single point with density of states (8 atoms, 147 k-points, 588-point k-mesh for the density of states, spin-polarised): 3.5 min on 16 vCPUs (Intel Xeon)."]}}